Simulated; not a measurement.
{"formula": "CsK2Np3S8", "space_group": "Pc", "property": "magnetic ground state among collinear orders", "method": {"name": "r²SCAN+rVV10", "program": "dft", "known_error": "On compounds of Ce, Yb and the actinides in our tests, it told rightly whether a magnet has a net moment or is an antiferromagnet in 29 of 41, and gave moments to 30 of 43 that have no magnetic order. Its competing phases and elements may have used any of our builds. Put on one zero, their energies agreed within 0.13 meV per atom in nine of ten, but about one magnetic run in fifty ended in another state."}, "notes": ["The moments are spins alone, and a site's is that within a sphere whose radius is about 0.4 of its atom's shortest bond.", "A label such as Np2 counts that element's sites, in the structure's order.", "The values with spin–orbit coupling rest on a further run, with no atom moved and the spins started along c. All the others leave it out. A small change in an actinide's spin doesn't show that the coupling matters little.", "A partly filled 5f shell has several states in r²SCAN, and a calculation can end in one that is up to 0.1 eV per atom above the lowest, with another gap and another ranking of the magnetic orders. An order of the 5f electrons can distort a crystal far more here than it really does: in our tests it strained a cubic one by 3.5%.", "The moments on neptunium are the spins alone, without the orbital moment, which opposes the spin and is usually as large or larger. The real moments on neptunium, and their order, may be quite different, or they may vanish.", "r²SCAN puts the filled 5f levels of neptunium too high and the empty ones too low, so the real gap may be much wider than r²SCAN's."], "caution": "Some of these results are doubtful; see the notes after them.", "structure": {"cell": {"a": 8.743, "b": 8.128, "c": 14.259, "beta": 118.13}, "sites": [["Cs", "2a", 0, 0.2488, 0], ["K", "2a", 0.0829, 0.2491, 0.3782], ["K", "2a", 0.1894, 0.2482, 0.7564], ["Np", "2a", 0.582, 0.2512, 0.3791], ["Np", "2a", 0.5832, 0.4995, 0.1277], ["Np", "2a", 0.584, 0.001, 0.6284], ["S", "2a", 0.3928, 0.243, 0.6327], ["S", "2a", 0.4002, 0.482, 0.4167], ["S", "2a", 0.4051, 0.0168, 0.4214], ["S", "2a", 0.4082, 0.2465, 0.1623], ["S", "2a", 0.7556, 0.0226, 0.333], ["S", "2a", 0.759, 0.4753, 0.3365], ["S", "2a", 0.7712, 0.2414, 0.1246], ["S", "2a", 0.7728, 0.2481, 0.6]], "relaxed_in": "r²SCAN+rVV10", "starting_structure": "a calculated one from the Alexandria database"}, "values": {"magnetic_order": "ferromagnetic", "kind_of_order_is_decided_in_this_method": false, "net_moment_μB_per_formula_unit": 8.0, "magnetisation_T": 0.21, "site_moments_μB": {"Np2": 2.91, "Np3": 2.49, "Np1": 2.9, "S8": -0.08, "S4": -0.09, "S6": -0.1, "S5": -0.14, "S7": -0.14, "S2": -0.1, "S3": -0.14, "S1": -0.13}, "with_spin_orbit": {"sizes_of_spin_moments_μB": {"Np": {"from": 2.3, "to": 2.75}}, "net_spin_moment_μB_per_formula_unit": 7.64}, "without_it_on_the_same_k_points": {"sizes_of_spin_moments_μB": {"Np": {"from": 2.49, "to": 2.91}}, "net_spin_moment_μB_per_formula_unit": 8.0}, "list_of_orders_from_another_structure_or_filling": [{"order": "spins opposed in none of the Np–Np pairs at 4.07 Å, none at 4.09 Å and all at 8.11 Å", "energy_meV_per_magnetic_atom": -0.1}, {"order": "parallel spins", "energy_meV_per_magnetic_atom": 0}, {"order": "spins opposed in 2/3 of the Np–Np pairs at 4.07 Å, 2/3 at 4.09 Å and 1/3 at 8.11 Å", "energy_meV_per_magnetic_atom": 24}, {"order": "spins opposed in 2/3 of the Np–Np pairs at 4.07 Å, none at 4.09 Å and 1/3 at 8.11 Å", "energy_meV_per_magnetic_atom": 67}]}, "ground_state": {"method": "r²SCAN+rVV10", "program": "dft", "energy_above_hull_meV_per_atom": 114}, "notes_on_the_results": {"notes": ["By their coarse meshes of k-points, the list's energies can be several meV off.", "The runs in the list of orders had another structure, spin state or filling of the orbitals than the ground state, so their energies don't measure the coupling of its spins.", "The crystal's relaxation began in space group R3m with 14 atoms in the primitive cell, and didn't keep that symmetry.", "The magnetic order is undecided, since an order that lay near or below parallel spins in rougher runs has no final run on this structure. The values are for the lowest that has one.", "This is the lowest state found from seven collinear starts. The list's distances and energies, per Np, are from rougher runs with fewer k-points, on the structure to which parallel spins first relaxed. With the two compared states relaxed and with the full k-points, the best other state (spins opposed in 2/3 of the pairs at 4.07 Å, 2/3 at 4.09 Å and 1/3 at 8.11 Å) lies 38 meV per Np higher. The list leaves out further states, from +68 up. In the list, the states at −0.1, 0 and +67 are metals.", "Parallel spins gain 56 meV per Np by a distortion that changes the crystal's symmetry, to which an opposed order led. Much of that gain may come from another filling of the f orbitals, and not from the atoms' moves.", "Another order, which lay 0.1 meV per Np below parallel spins in the rougher runs, has no final run on this state's structure. So their lead may be smaller.", "The ground state's band edges weren't searched for again with spin–orbit coupling, so its gap with that may be too wide."]}}